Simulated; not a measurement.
{"formula": "Y8CoAg2", "space_group": "Cm", "property": "plasma frequency and Fermi velocity", "method": {"name": "r²SCAN", "program": "The DFT code and BoltzTraP2 26.3.1", "known_error": "In our tests on 28 metals, its plasma frequencies missed the measured ones by 13% in the median and were mostly too high, most of all in the magnets Fe and FeSn, at 1.7 and 2.6 times the measured."}, "notes": ["BoltzTraP2 interpolated the bands from 1499 irreducible k-points. The sums over the Fermi surface are at 300 K, without spin–orbit coupling. The plasma frequency is Drude's, unscreened. All electrons are taken to have one mean free path λ, which isn't calculated. Correlations that make electrons heavier are left out.", "These are the figures of the magnetic order that is given, and can change much with that order.", "The remaining notes are on the crystal's structure and ground state.", "r²SCAN puts the magnetic metals Cr, Fe and Co too low in energy beside many of their compounds, so one that has been made can seem unstable, most of all where that element is among its competing phases.", "r²SCAN can give a metal moments that are too large, or that the real one lacks, and can choose the wrong order."], "caution": "The crystal's structure or ground state is in some doubt; see the notes after the results.", "structure": {"cell": {"a": 7.425, "b": 16.055, "c": 6.036, "beta": 121.98}, "sites": [["Y", "2a", 0, 0, 0], ["Y", "2a", 0.4688, 0, 0.6625], ["Y", "4b", -0.0025, 0.1113, 0.489], ["Y", "4b", 0.2343, 0.3029, 0.8089], ["Y", "4b", 0.4642, 0.114, 0.1493], ["Co", "2a", 0.7235, 0, 0.5089], ["Ag", "4b", 0.2267, 0.2196, 0.3093]], "relaxed_in": "r²SCAN", "starting_structure": "a calculated one from the Alexandria database"}, "values": {"plasma_frequency_eV": 1.68, "rms_fermi_velocity_1e5_m_per_s": 2.04, "resistivity_times_mean_free_path_1e-16_ohm_m2": 38.2, "lowest_plasma_frequency_eV": 1.31, "highest_plasma_frequency_eV": 2.1, "resistivity_times_mean_free_path_along_best_axis_1e-16_ohm_m2": 27.3, "resistivity_times_mean_free_path_along_worst_axis_1e-16_ohm_m2": 55.2, "spin_polarisation_of_current_percent": 4}, "ground_state": {"method": "r²SCAN", "program": "dft", "energy_above_hull_meV_per_atom": 92, "magnetic_order": "ferromagnetic", "kind_of_order_is_decided_in_this_method": false}, "notes_on_the_results": {"notes": ["The plasma frequency is 2.10 eV at 9° from a, 1.54 at 9° from the normal to the ab plane and 1.31 along b, with a root mean square of 1.68.", "The resistivity times λ is 27.3 × 10⁻¹⁶ Ω m² at 12° from a, 42.3 at 12° from the normal to the ab plane and 55.2 along b, with a harmonic mean of 38.2.", "The mean plasma frequency is 1.22 eV for the majority spin and 1.17 eV for the minority spin, which add in squares. In these sums the two spins have 0.32 and 0.40 states per eV and atom, with root-mean-square velocities of 2.20 and 1.91 × 10⁵ m/s. With one relaxation time, the current's spin polarisation is 4%, in favour of the majority spin.", "The remaining notes are on the crystal's structure and ground state.", "The magnetic order is undecided, since no order with opposed spins was tried."]}, "run_times": {"this_property": ["r²SCAN single point with band energies, 8 runs (11 atoms, 297 k-points, spin-polarised): from 4.5 min to 6.9 min (both of those: bands at 320 k-points) on 16 vCPUs (Intel Xeon), summing to 44 min.", "BoltzTraP2, band interpolation and Boltzmann transport, 4 runs (11 atoms, 17 bands): from 4 s (86 irreducible k-points) to 11 s (1,499 irreducible k-points) on 4 vCPUs (AMD EPYC), summing to 27 s.", "Together these used 12 vCPU-hours."]}}